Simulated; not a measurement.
{"formula": "Hg2P3Cl", "space_group": "C2/c", "property": "point defect", "of": {"defect": "P vacancy", "site": ["P", "8f", 0.117, 0.4426, 0.4736]}, "method": {"name": "r²SCAN supercell at one k-point, searched from several starting structures in PBEsol, corrected for its size, and set against HSE06's band edges", "program": "VASP 6.6.1, with our DFT code for the band edges and the permittivity, and pydefect 0.10.1 for the correction"}, "notes": ["Only the nearest neighbours are listed, so longer bonds may be left out.", "The remaining notes are on the crystal's structure and ground state.", "The gap in r²SCAN is typically 20 to 30% too narrow, by our tests."], "caution": "Some of these results are doubtful; see the notes after them.", "structure": {"cell": {"a": 7.902, "b": 8.888, "c": 7.697, "beta": 97.99}, "sites": [["Hg", "8f", 0.2238, 0.1352, 0.1673], ["P", "4e", 0, 0.306, 0.25], ["P", "8f", 0.117, 0.4426, 0.4736], ["Cl", "4e", 0, 0.8722, 0.25]], "relaxed_in": "r²SCAN", "starting_structure": "a calculated one from the Materials Project"}, "values": {"stable_charges": null, "transition_levels": null, "formation_energy_with_fermi_level_at_valence_band_top_eV": null, "formation_energy_with_fermi_level_in_mid_gap_eV": null}, "ground_state": {"method": "r²SCAN", "program": "our DFT code", "energy_above_hull_meV_per_atom": 0, "magnetic_order": "none"}, "notes_on_the_results": {"notes": ["Charges from +3 to −3 were calculated, in a supercell of 48 atoms whose images lie 10.2 Å apart. There, at one mean-value k-point, away from Γ, VASP relaxed 21 defect structures with PBEsol, and then, with r²SCAN, the best at each charge that the defect held. A relaxation stops, often at its first step in the second functional, once it is predicted to gain under 4 meV more in the first or 8 meV in the second, and that gain is counted. One that runs out of steps may have up to 50 meV left. The size correction (after Kumagai and Oba) uses a static permittivity of 17 to 22 by axis. Of two sites it is on the one that is lowest at a charge of +1, by 0.28 eV in PBEsol. Its other charges were started only there, and on another site its levels may differ.", "The band edges are HSE06's, by our DFT code, 1.7 eV apart. Aligned by the mean electrostatic potential, HSE06's valence-band top lies 0.23 eV below r²SCAN's, and its conduction-band bottom 0.13 eV above r²SCAN's, whose gap is 1.39 eV with the supercell's settings. These values leave out spin–orbit coupling, which hardly changes the ground state's gap. Unless it is said below, a deep level stays put while those edges move, so its depth changes by that edge's shift.", "The defect's levels aren't settled, since at a charge of +3 the whole cell rearranged. Started from the same rearrangement, the perfect supercell gains nothing that matters in PBEsol, so the rearrangement is the defect's own, and reaches too far for this cell.", "The study goes on without counting those runs of the defect, so none of the numbers below is settled. That leaves no calculated state at a charge of +3, though one there may be stable. It may lie far lower, so any formation energy below may be far too high, and any charge beyond those that were calculated is a guess. As the Fermi level rises through the gap, the defect's charge goes from +1 to −1, then −2, then −3. (+1/−1) lies 0.78 eV above the valence-band top and 0.96 eV below the conduction-band bottom. It takes more than one electron at once, but there the charge 0 lies 0.00 eV higher, so near that a negative U isn't shown. (−1/−2) lies 1.40 eV above the valence-band top and 0.34 eV below the conduction-band bottom. (−2/−3) lies 1.52 eV above the valence-band top and 0.23 eV below the conduction-band bottom.", "At a charge of +1, one Hg atom nearby moves 1.0 Å away from the site, and then has 2 P at 2.43 Å and 1 Cl at 2.87 Å, while one other Hg atom moves 0.5 Å towards the site, and two P have formed a bond of 2.36 Å. At a charge of −1, its 2 nearest P (at first 2.20 Å away) move by up to 0.6 Å inwards, and its nearest Hg (at first 2.46 Å away) moves about 0.5 Å inwards. At a charge of −2, with one unpaired electron and 32% of the atoms' spin on one Hg, its 2 nearest P (at first 2.20 Å away) move by up to 0.7 Å inwards, and its nearest Hg (at first 2.46 Å away) moves about 0.4 Å inwards. At a charge of −3, one P atom nearby moves 1.1 Å, to lie between two empty sites, and then has 2 P at 2.45 to 2.52 Å and 4 Hg at 2.62 to 2.95 Å.", "Formation energy, not settled: 1.76 eV with the Fermi level in mid-gap (1.08 eV at the valence-band top and 0.33 eV at the conduction-band bottom), under the conditions of growth that favour the defect most, with a chemical potential, counted from the element at 0 K, of −0.10 eV for P, in equilibrium with elemental Hg and solid Hg₇P₄Cl₆ (structure by analogy). Under the conditions that favour it least, it costs 0.10 eV more.", "At a charge of +1 the defect can capture an electron from the conduction-band bottom, which frees 0.96 eV. Its luminescence isn't settled, since its levels aren't, so these numbers are only for information. The atoms then move, by 11.2 amu^½ Å in mass-weighted distance, and give 0.60 eV to phonons, so the emission peaks at 0.36 eV. Of that relaxation, 0.07 eV is the correction for the cell's size, mostly for the ions' polarisation beyond it. The motion and its forces are only those within the cell. By the forces that set off that motion, the phonons' mean energy is 19 meV, and so the Huang–Rhys factor is 32. That makes the band 0.25 eV wide at half its height in the cold, and 0.42 eV at 300 K. The two states' parabolas cross 0.05 eV up, which is the classical barrier to capture without light. Any error in HSE06's gap passes into these energies. This capture is at the level (+1/0), 0.78 eV above the valence-band top and 0.96 eV below the conduction-band bottom. That isn't among the levels above, since the state at a charge of 0 misses being stable by 0.00 eV where it comes nearest. In that state, with one unpaired electron and 49% of the atoms' spin on one P, one Hg atom nearby moves 1.0 Å away from the site, and then has 2 P at 2.44 Å and 2 Cl at 2.88 to 2.96 Å.", "At a charge of +3 at least one starting structure didn't settle, or rearranged the whole cell, and is left out. That near the conduction-band bottom, and at so high a charge, (−2/−3) may not lie in the gap at all, given the error of the correction for the cell's size."], "on_the_method": {"known_error": "This sort of defect wasn't checked systematically, but donors' levels deeper than 0.1 eV were 0.4 eV from measured ones on average, and anion vacancies' 0.6 eV; formation energies were 0.5 eV off for Schottky and Frenkel pairs, nearly all in halides, and a like calculation of neutral oxygen vacancies was 0.8 eV off."}}, "run_times": {"this_property": ["Our DFT code, r²SCAN single point (12 atoms, 36 k-points): 8 s on 4 vCPUs (AMD EPYC).", "Our DFT code, r²SCAN single point (12 atoms, 192 k-points): 7 s on 16 vCPUs (AMD EPYC).", "Our DFT code, HSE06 single point with band energies (12 atoms, 63 k-points, bands at 3 k-points): 2.4 min on 16 vCPUs (AMD EPYC).", "Our DFT code, r²SCAN single point with band energies (12 atoms, 75 k-points, bands at 4 k-points): 11 s on 4 vCPUs (AMD EPYC).", "Our DFT code, r²SCAN DFPT Γ-point phonons, permittivity and Born charges with their ground state (12 atoms, 60 k-points, further k-points of its own for the field's response): 69 s on 16 vCPUs (Intel Xeon).", "pydefect, finite-size charge corrections, 23 runs: 2 to 4 s each on 4 vCPUs, summing to 51 s.", "Its runs, timed or not, include those on the perfect crystal, and any on an element, but not those behind its hull of competing phases."]}}